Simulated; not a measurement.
{"formula": "NaBa4Sb3O12", "space_group": "Im-3m", "property": "the electronic and static permittivities, Born charges and optical vibrations at Γ", "method": {"name": "the dielectric response, starting from the crystal as relaxed in RPBE", "program": "our DFT code", "run_in": "RPBE", "as_run": ["Our DFT code calculated the response to a field and the vibrations at Γ by perturbation theory in RPBE, for the relaxed crystal."], "by_quantity": ["birefringence: RPBE, of the electrons alone, at long wavelengths; in size", "refractive index: RPBE, of the electrons alone, at long wavelengths"], "in_general": "Perturbation theory gives the electronic permittivity and, except in most magnets, the Born charges. Where it can't take the ground state's functional, another stands in. Harmonic vibrations give the ions' part. Against measurements, r²SCAN's electronic permittivity was typically 5% off (HSE06's 2%), at worst 31% high or 66% low, and the top frequency 3%. Across 120 crystals, r²SCAN's static permittivity was typically 4% off below 20, and 21% above. Our DFT code gives the electrons' response and force constants. A repeat uses VASP. Our own scripts take slopes where runs give only forces or Berry phases, impose symmetry and sum rules, find the modes, and apply Gonze and Lee's formulas."}, "notes": ["Our DFT code calculated the response to a field and the vibrations at Γ by perturbation theory in RPBE, for the relaxed crystal."], "structure": {"cell": {"a": 8.495}, "sites": [["Na", "2a", 0, 0, 0], ["Ba", "8c", 0.25, 0.25, 0.25], ["Sb", "6b", 0, 0.5, 0.5], ["O", "12d", 0.25, 0, 0.5], ["O", "12e", 0.2739, 0, 0]], "relaxed_in": "RPBE", "starting_structure": "a measured one from the Crystallography Open Database"}, "values": {"electronic_permittivity": 4.41, "static_permittivity": 45.1, "refractive_index": 2.099, "birefringence": 0, "lowest_optical_vibration_at_Γ_in_cm⁻¹": 51, "highest_vibration_at_Γ_without_the_longitudinal_shift_in_cm⁻¹": 688, "highest_vibration_at_Γ_with_the_longitudinal_shift_in_cm⁻¹": 710}, "notes_on_the_results": {"notes": ["Electronic permittivity ε∞, with the ions held: 4.41. Well below the gap and above the vibrations, the mean gives a refractive index of 2.099.", "Born charges in e, as means over directions: Na +1.29, Ba +2.78 (principal values +2.25, +3.04 and +3.04), Sb +4.86 (principal values +3.07, +5.75 and +5.75), O1 −2.46 (principal values −4.14, −1.63 and −1.63), O2 −2.03.", "Static permittivity, with the ions free and the cell held: 45.1. Of the 40.7 that the ions add to the mean, 11.5 comes from the vibration at 100 cm⁻¹ (kinetic energy 64% Ba, 21% O and 13% Sb), 11.4 from that at 75 cm⁻¹ (79% Ba and 13% O) and 8.10 from that at 171 cm⁻¹ (73% O and 24% Sb). The polar vibrations' mean frequency, weighted by what each adds and taken over inverse squares, is 102 cm⁻¹.", "Optical vibrations at Γ, without the longitudinal shift, run from 51 to 688 cm⁻¹, and number 57. The lowest one's kinetic energy is 100% Ba, and the highest one's 84% O and 16% Sb. With the field that a long polar wave brings, the highest frequency in any direction is 710 cm⁻¹."]}, "run_times": {"this_calculation": ["Our DFT code, RPBE DFPT Γ-point phonons, permittivity and Born charges with their ground state (20 atoms, 4×4×4 k-mesh, 6×6×6 k-mesh for the field's response in a reduced basis): 3.0 min on 16 vCPUs (Intel Xeon)."]}}